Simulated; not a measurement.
{"material": "amorphous Sc₀.₈Y₀.₂O₁.₅ on monolayer MoS₂", "family": "amorphous insulators on monolayer channels", "design": {"channel": "MoS2", "host": "Sc", "guest": "Y", "share": 0.2, "nitrogen": 0}, "what": "one periodic stack of amorphous Sc₀.₈Y₀.₂O₁.₅ and monolayer MoS₂, with two interfaces", "formula": "Mo12Sc37Y9H8O73S24", "method": "A stack is periodic, with one perfect trigonal prismatic sheet of 12 formula units between the two faces of a film of the insulator. The film was melted and quenched alone by the learned potential PET-MAD, with every mass set to 25 u, and four hydrogens on each face, which extra anions balance (two H₂O in an oxide). Restraints kept it within 21 Å, the anions apart, and each hydrogen on an anion near its face. That potential, with D3's dispersion, laid the sheet on the film and set the stack's height. Then r²SCAN+rVV10 relaxed its atoms for up to about eight steps at Γ, and r²SCAN at one other k-point lined up the sheet and the film's middle by the potentials at their atoms. The insulator's edges are medians over 5 cells of the glass alone, which PET-MAD quenched and r²SCAN relaxed. They are from PBE0 with 1/ε∞ of exact exchange, in one snapshot of PET-MAD's zero-point and 300 K vibrations. The sheet is cut from the 2H crystal, as r²SCAN+rVV10 relaxes that. Its edges are the free sheet's in HSE06, each moved as spin–orbit coupling moves r²SCAN's. The code is our DFT code, but for the crystal, the spin–orbit shifts and the glass's ε∞, which are VASP's. VASP is version 6.6.1, in our patched build r9 for the channel, and our patched build r10 for the permittivity. Stacks and cells of the glass are tested by their structures, with limits of our own, and those that fail are left out of the means. A stack fails if its film flew apart in the melt, if its film is polarised, if it holds a molecule of N₂, or if it partly crystallised. A cell of the glass fails for either of the last two reasons, and also counts as partly crystallised if neighbouring cations' bond-order vectors q₆ overlap by over 0.5 on average. One with a bond between two anions is also run in r²SCAN on 2×2×2 k-points, and fails unless it has a gap of at least 0.5 eV there. Any that fail several tests are counted under only one. The method's own check against measurements was made without these tests. A film counts as polarised if its ions' formal charges, such as −2 for O, add up to a dipole of over 15 e Å, or if its potential varies by over 1 eV with depth. That potential is r²SCAN's at the atoms, less the bulk glass's, averaged over each of six layers 3 Å deep, and without the part that the two surfaces share in the median of this design's films. PET-MAD gives forces in two ways, as the gradient of its energy and by a quicker direct prediction, which needn't agree with it. The glass alone was quenched with the gradient. The stacks, and the glasses in the method's own check against measurements, were quenched with the direct forces.", "check_against_measurements": {"summary": "This method failed its check, against 20 barriers for holes by photoemission on MoS₂ and WS₂ of one or more layers. A change of insulator was 1.31 eV off (root mean square), where 0.5 was allowed and predicting no change gives 1.28. The values were 1.0 eV off, and the worst, one each of TiO₂ and ZnO, 2.5 eV. Three changes of channel on silica were 0.95 eV off, against 0.57. Six conduction edges by internal photoemission were from 0.4 eV too low to 1.4 eV too high. These figures are from before hydrogen was tethered to the anions in the melt. The channel's gap, which the barrier for electrons subtracts, is unchecked, as are the density, the permittivity and the bonds.", "properties": {}}, "caveats": ["A stack has a gap if r²SCAN gives it over 0.3 eV at its one k-point. The others are averaged in, and the mean is unsound if they are the majority.", "By our own rule, a cell is partly crystallised if its cations' strongest Bragg peak is over half a perfect crystal's. Glassy ones have 0.15 to 0.4 of it, and some lie between.", "The hybrid's gaps of these glasses can miss those of real films by about 2 eV either way. Silica's is 9.9 eV against a measured 8.9 (Afanas'ev and Stesmans, 2000).", "The quick quench leaves defects in some films, such as molecules of water, or silicon with under four anions."], "caution": "Some of these results are doubtful; see the notes after them.", "this_stack": {"electron_barrier_ev": 3.586, "hole_barrier_ev": 0.225, "r2scan_gap_at_one_k_point_ev": 1.284}, "mean_of_all_stacks": {"electron_barrier_ev": 3.258, "hole_barrier_ev": 0.554, "percent_with_a_gap": 100.0}, "stacks_in_the_mean": "14 of 16", "partly_crystallised": false, "strongest_bragg_peak_of_the_cations": 0.238, "closest_pair_across_without_hydrogen": {"atoms": "S–O", "angstrom": 3.15}, "hydrogens_on_no_anion": 0, "oxygens_with_two_or_more_hydrogens": 0, "quench_ps": 14.4, "structure_from_learned_potential": {"lattice_angstrom": [[11.0, 0.0, 0.0], [-5.5, 9.526, 0.0], [0.0, 0.0, 26.41]], "sites_fractional": [["Mo", 0.159, 0.6557, 0.0616], ["S", 0.8257, 0.3215, 0.0023], ["S", 0.8242, 0.322, 0.12], ["Mo", 0.3258, 0.9886, 0.061], ["S", 0.9929, 0.6537, 0.0017], ["S", 0.9909, 0.6559, 0.1197], ["Mo", 0.1593, 0.1553, 0.0611], ["S", 0.8251, 0.8212, 0.0006], ["S", 0.8229, 0.8184, 0.1158], ["Mo", 0.3266, 0.4882, 0.0616], ["S", 0.9936, 0.157, 0.002], ["S", 0.991, 0.1534, 0.1198], ["Mo", 0.4919, 0.8211, 0.0607], ["S", 0.1594, 0.4882, 0.004], ["S", 0.1591, 0.4887, 0.1205], ["Mo", 0.4919, 0.3212, 0.0611], ["S", 0.1608, 0.99, 0.0017], ["S", 0.158, 0.9876, 0.1193], ["Mo", 0.6557, 0.652, 0.0592], ["S", 0.3258, 0.322, 0.0026], ["S", 0.3258, 0.3213, 0.1203], ["Mo", 0.8249, 0.9889, 0.0596], ["S", 0.4895, 0.6539, 0.0016], ["S", 0.4937, 0.6561, 0.1195], ["Mo", 0.6585, 0.1551, 0.0609], ["S", 0.325, 0.8215, 0.0024], ["S", 0.3269, 0.8229, 0.1201], ["Mo", 0.825, 0.4881, 0.0607], ["S", 0.4921, 0.155, 0.0022], ["S", 0.4922, 0.1551, 0.12], ["Mo", 0.9934, 0.8214, 0.0596], ["S", 0.6578, 0.4858, 0.0014], ["S", 0.6585, 0.4892, 0.1193], ["Mo", 0.9912, 0.321, 0.0617], ["S", 0.6575, 0.9887, 0.0015], ["S", 0.659, 0.9881, 0.1191], ["O", 0.85, 0.309, 0.3732], ["Sc", 0.9638, 0.2127, 0.7333], ["Sc", 0.7265, 0.3064, 0.4451], ["O", 0.9227, 0.467, 0.5825], ["O", 0.7317, 0.498, 0.7193], ["O", 0.5304, 0.8647, 0.7206], ["O", 0.4718, 0.5335, 0.7066], ["O", 0.6345, 0.1322, 0.4952], ["O", 0.7063, 0.7504, 0.3766], ["O", 0.4044, 0.9679, 0.7851], ["Sc", 0.3329, 0.7094, 0.5096], ["O", 0.7132, 0.4028, 0.5134], ["Sc", 0.4909, 0.9782, 0.4444], ["O", 0.4528, 0.3279, 0.4718], ["O", 0.4001, 0.2511, 0.6742], ["Sc", 0.0874, 0.493, 0.8172], ["Sc", 0.2879, 0.6492, 0.3843], ["O", 0.6999, 0.9724, 0.2967], ["O", 0.0786, 0.8436, 0.5025], ["Sc", 0.1058, 0.8588, 0.672], ["Sc", 0.4984, 0.1485, 0.6501], ["Sc", 0.8931, 0.9314, 0.3856], ["O", 0.4535, 0.5209, 0.3716], ["O", 0.8998, 0.5764, 0.4363], ["Sc", 0.9067, 0.5131, 0.3646], ["Y", 0.3314, 0.4143, 0.4447], ["O", 0.653, 0.3423, 0.6186], ["Sc", 0.8382, 0.7362, 0.2688], ["O", 0.311, 0.3256, 0.5915], ["Sc", 0.3178, 0.7966, 0.7378], ["Sc", 0.714, 0.249, 0.5659], ["Sc", 0.0693, 0.4847, 0.6423], ["O", 0.4623, 0.3217, 0.3185], ["Y", 0.4452, 0.8415, 0.6267], ["O", 0.1704, 0.1043, 0.5224], ["O", 0.3427, 0.6113, 0.3022], ["Y", 0.276, 0.3652, 0.3249], ["Y", 0.9111, 0.6963, 0.7671], ["O", 0.1399, 0.3423, 0.4875], ["Sc", 0.2896, 0.0024, 0.5349], ["O", 0.8868, 0.9115, 0.2208], ["O", 0.3799, 0.6225, 0.4514], ["Y", 0.8125, 0.0451, 0.6212], ["Sc", 0.0037, 0.2611, 0.4141], ["O", 0.9268, 0.513, 0.7897], ["Sc", 0.6311, 0.7341, 0.5574], ["O", 0.1008, 0.5039, 0.8874], ["Sc", 0.3752, 0.5139, 0.624], ["Sc", 0.1298, 0.2505, 0.5548], ["O", 0.1746, 0.423, 0.3834], ["O", 0.1161, 0.3466, 0.7814], ["O", 0.1529, 0.4394, 0.5838], ["O", 0.8772, 0.2035, 0.5579], ["O", 0.8832, 0.7632, 0.6874], ["O", 0.5576, 0.8606, 0.4966], ["O", 0.3048, 0.8327, 0.5607], ["Sc", 0.798, 0.3608, 0.7411], ["Sc", 0.5973, 0.0501, 0.7559], ["O", 0.1361, 0.9158, 0.5981], ["O", 0.6509, 0.6575, 0.4869], ["Sc", 0.0995, 0.7499, 0.4371], ["Sc", 0.9932, 0.9288, 0.5544], ["O", 0.0322, 0.0939, 0.6071], ["Sc", 0.9149, 0.0492, 0.2793], ["O", 0.1401, 0.0399, 0.7095], ["Sc", 0.2786, 0.4882, 0.7336], ["O", 0.0491, 0.6614, 0.6433], ["O", 0.2848, 0.6197, 0.6711], ["Sc", 0.0757, 0.7105, 0.5654], ["Sc", 0.6323, 0.5334, 0.3471], ["Sc", 0.5718, 0.7674, 0.3178], ["O", 0.2645, 0.6263, 0.7793], ["O", 0.6386, 0.6524, 0.2802], ["O", 0.7171, 0.9917, 0.4201], ["O", 0.1144, 0.6151, 0.5047], ["O", 0.3446, 0.0538, 0.4555], ["O", 0.9226, 0.3453, 0.6903], ["O", 0.6436, 0.8237, 0.6292], ["O", 0.796, 0.1924, 0.7757], ["O", 0.0451, 0.8955, 0.8207], ["O", 0.254, 0.2174, 0.3936], ["O", 0.5846, 0.5553, 0.5985], ["Sc", 0.7213, 0.0963, 0.3579], ["Sc", 0.1522, 0.0567, 0.4471], ["O", 0.3846, 0.2755, 0.7857], ["O", 0.1353, 0.8031, 0.7439], ["O", 0.0419, 0.8861, 0.4059], ["O", 0.8711, 0.7001, 0.5626], ["Y", 0.2405, 0.0261, 0.7769], ["O", 0.8262, 0.579, 0.3115], ["Sc", 0.1995, 0.1842, 0.6566], ["O", 0.5913, 0.2111, 0.7233], ["Y", 0.5052, 0.3563, 0.5536], ["O", 0.8901, 0.2893, 0.4668], ["O", 0.8382, 0.0234, 0.7031], ["O", 0.6248, 0.0732, 0.6179], ["Sc", 0.0134, 0.4157, 0.5246], ["O", 0.9334, 0.9013, 0.3122], ["O", 0.1136, 0.2318, 0.2629], ["O", 0.4216, 0.6626, 0.5711], ["Sc", 0.781, 0.0588, 0.494], ["O", 0.6544, 0.408, 0.3967], ["O", 0.8081, 0.9298, 0.5454], ["O", 0.933, 0.125, 0.3515], ["O", 0.7289, 0.7306, 0.7858], ["Sc", 0.7955, 0.6024, 0.4929], ["O", 0.4869, 0.8174, 0.3759], ["Y", 0.6883, 0.7912, 0.708], ["O", 0.1628, 0.3319, 0.6824], ["O", 0.9693, 0.0702, 0.4496], ["O", 0.5702, 0.1339, 0.3924], ["Y", 0.7984, 0.5643, 0.6334], ["O", 0.3453, 0.9372, 0.6726], ["O", 0.1104, 0.6493, 0.3702], ["O", 0.4442, 0.1433, 0.5736], ["Sc", 0.5844, 0.7576, 0.4349], ["Sc", 0.4506, 0.2327, 0.4044], ["Sc", 0.5204, 0.381, 0.7248], ["O", 0.3019, 0.7999, 0.4432], ["H", 0.2944, 0.6298, 0.2757], ["H", 0.486, 0.2764, 0.2925], ["H", 0.8549, 0.9079, 0.1865], ["H", 0.1397, 0.2373, 0.2278], ["H", 0.0047, 0.9174, 0.849], ["H", 0.3727, 0.3196, 0.8152], ["H", 0.6909, 0.7342, 0.818], ["H", 0.1195, 0.5046, 0.9228]]}, "structure_after_r2scan": {"lattice_angstrom": [[11.0, 0.0, 0.0], [-5.5, 9.526, 0.0], [0.0, 0.0, 26.41]], "sites_fractional": [["Mo", 0.1789, 0.5952, 0.0558], ["S", 0.8462, 0.2624, 0.9966], ["S", 0.8462, 0.2624, 0.115], ["Mo", 0.346, 0.9288, 0.0558], ["S", 0.0127, 0.5954, 0.9965], ["S", 0.0126, 0.5954, 0.115], ["Mo", 0.1793, 0.0954, 0.0559], ["S", 0.8461, 0.762, 0.9966], ["S", 0.8457, 0.7606, 0.1146], ["Mo", 0.3459, 0.4287, 0.0561], ["S", 0.0126, 0.0951, 0.9967], ["S", 0.0129, 0.0959, 0.115], ["Mo", 0.5123, 0.7619, 0.0559], ["S", 0.1795, 0.4285, 0.997], ["S", 0.1789, 0.4285, 0.1151], ["Mo", 0.5126, 0.262, 0.0559], ["S", 0.1793, 0.9288, 0.9967], ["S", 0.1793, 0.9286, 0.115], ["Mo", 0.679, 0.5951, 0.0556], ["S", 0.3459, 0.2622, 0.9969], ["S", 0.346, 0.2619, 0.1152], ["Mo", 0.8462, 0.9286, 0.056], ["S", 0.5119, 0.5951, 0.9967], ["S", 0.5129, 0.5956, 0.1151], ["Mo", 0.6795, 0.0959, 0.0558], ["S", 0.3457, 0.7618, 0.9967], ["S", 0.3457, 0.762, 0.1149], ["Mo", 0.8462, 0.4291, 0.0558], ["S", 0.5128, 0.0956, 0.9967], ["S", 0.5126, 0.0953, 0.1149], ["Mo", 0.0128, 0.7617, 0.0558], ["S", 0.6792, 0.4285, 0.9966], ["S", 0.6794, 0.429, 0.1149], ["Mo", 0.0126, 0.262, 0.0557], ["S", 0.6794, 0.9288, 0.9968], ["S", 0.6788, 0.9287, 0.1148], ["O", 0.8427, 0.3237, 0.3747], ["Sc", 0.9595, 0.234, 0.7352], ["Sc", 0.7179, 0.3215, 0.4466], ["O", 0.9284, 0.5023, 0.5855], ["O", 0.7303, 0.5188, 0.7221], ["O", 0.5253, 0.8813, 0.7223], ["O", 0.4681, 0.5519, 0.7075], ["O", 0.621, 0.1412, 0.4942], ["O", 0.6973, 0.7644, 0.3764], ["O", 0.4035, 0.9886, 0.7865], ["Sc", 0.3243, 0.7209, 0.5118], ["O", 0.7097, 0.4173, 0.5152], ["Sc", 0.483, 0.9871, 0.4427], ["O", 0.4486, 0.3429, 0.4725], ["O", 0.395, 0.2724, 0.6747], ["Sc", 0.0871, 0.5153, 0.8205], ["Sc", 0.2787, 0.66, 0.3868], ["O", 0.6899, 0.9849, 0.2974], ["O", 0.0728, 0.8608, 0.5035], ["Sc", 0.1041, 0.8797, 0.6739], ["Sc", 0.4904, 0.1659, 0.6524], ["Sc", 0.8847, 0.9462, 0.3855], ["O", 0.4445, 0.5336, 0.3734], ["O", 0.8914, 0.5867, 0.4388], ["Sc", 0.8944, 0.5264, 0.3661], ["Y", 0.3196, 0.4231, 0.4463], ["O", 0.6483, 0.359, 0.6199], ["Sc", 0.8255, 0.7496, 0.27], ["O", 0.3092, 0.3469, 0.5926], ["Sc", 0.3142, 0.8155, 0.7402], ["Sc", 0.6838, 0.2457, 0.5658], ["Sc", 0.0669, 0.5053, 0.6445], ["O", 0.4521, 0.3365, 0.3186], ["Y", 0.4366, 0.8556, 0.6294], ["O", 0.1668, 0.1219, 0.523], ["O", 0.3321, 0.6231, 0.3048], ["Y", 0.2646, 0.3751, 0.3267], ["Y", 0.9088, 0.7169, 0.7687], ["O", 0.1287, 0.3583, 0.489], ["Sc", 0.2869, 0.0207, 0.5353], ["O", 0.8597, 0.9167, 0.2185], ["O", 0.3728, 0.6329, 0.4539], ["Y", 0.8059, 0.0648, 0.6225], ["Sc", 0.9931, 0.2752, 0.4152], ["O", 0.9258, 0.5334, 0.7938], ["Sc", 0.6257, 0.754, 0.5584], ["O", 0.1206, 0.5391, 0.8937], ["Sc", 0.3804, 0.5332, 0.6278], ["Sc", 0.1285, 0.2707, 0.5557], ["O", 0.1671, 0.435, 0.3853], ["O", 0.1093, 0.3679, 0.7846], ["O", 0.1383, 0.4493, 0.5855], ["O", 0.856, 0.2191, 0.5593], ["O", 0.8808, 0.7832, 0.6896], ["O", 0.5534, 0.8714, 0.4977], ["O", 0.3007, 0.8506, 0.562], ["Sc", 0.7948, 0.3811, 0.7446], ["Sc", 0.5946, 0.0687, 0.756], ["O", 0.1353, 0.9393, 0.6], ["O", 0.6471, 0.6703, 0.4894], ["Sc", 0.0914, 0.7609, 0.439], ["Sc", 0.9897, 0.9479, 0.5564], ["O", 0.0266, 0.1154, 0.6082], ["Sc", 0.9033, 0.0627, 0.2796], ["O", 0.1386, 0.0614, 0.7116], ["Sc", 0.275, 0.5067, 0.736], ["O", 0.0522, 0.686, 0.6473], ["O", 0.2814, 0.6373, 0.6741], ["Sc", 0.0719, 0.7283, 0.5682], ["Sc", 0.6212, 0.545, 0.3472], ["Sc", 0.5605, 0.7802, 0.3192], ["O", 0.2607, 0.6449, 0.7823], ["O", 0.6263, 0.6656, 0.2808], ["O", 0.7099, 0.0073, 0.42], ["O", 0.1071, 0.6309, 0.5068], ["O", 0.3358, 0.0655, 0.4551], ["O", 0.9189, 0.3677, 0.6931], ["O", 0.6385, 0.8423, 0.6306], ["O", 0.7911, 0.212, 0.7781], ["O", 0.0396, 0.9179, 0.8219], ["O", 0.2465, 0.2293, 0.3947], ["O", 0.5826, 0.5752, 0.601], ["Sc", 0.7133, 0.1126, 0.3582], ["Sc", 0.1421, 0.0657, 0.448], ["O", 0.3819, 0.2966, 0.7866], ["O", 0.1334, 0.8248, 0.7469], ["O", 0.0288, 0.8951, 0.4069], ["O", 0.8692, 0.7215, 0.5654], ["Y", 0.2382, 0.0459, 0.7789], ["O", 0.8174, 0.5953, 0.3118], ["Sc", 0.1926, 0.2027, 0.6583], ["O", 0.5872, 0.2318, 0.7243], ["Y", 0.5033, 0.3787, 0.5546], ["O", 0.8791, 0.3006, 0.4682], ["O", 0.8315, 0.0445, 0.7047], ["O", 0.6118, 0.0847, 0.6207], ["Sc", 0.9984, 0.4295, 0.5275], ["O", 0.9268, 0.9177, 0.3112], ["O", 0.1036, 0.244, 0.2627], ["O", 0.415, 0.6774, 0.5737], ["Sc", 0.7737, 0.0731, 0.4942], ["O", 0.6497, 0.4218, 0.3958], ["O", 0.8042, 0.9492, 0.5469], ["O", 0.9255, 0.1405, 0.3508], ["O", 0.7268, 0.7512, 0.7875], ["Sc", 0.7955, 0.62, 0.4963], ["O", 0.478, 0.8293, 0.3785], ["Y", 0.6861, 0.8106, 0.709], ["O", 0.157, 0.3497, 0.6858], ["O", 0.962, 0.0856, 0.4496], ["O", 0.5612, 0.146, 0.392], ["Y", 0.797, 0.581, 0.6353], ["O", 0.3401, 0.9565, 0.6752], ["O", 0.1002, 0.6593, 0.3724], ["O", 0.4463, 0.1642, 0.5729], ["Sc", 0.5769, 0.7655, 0.4367], ["Sc", 0.4422, 0.2445, 0.4055], ["Sc", 0.5184, 0.3995, 0.7258], ["O", 0.2935, 0.8101, 0.4451], ["H", 0.2782, 0.6413, 0.2803], ["H", 0.4749, 0.2887, 0.2931], ["H", 0.795, 0.903, 0.1916], ["H", 0.1344, 0.2492, 0.2282], ["H", 0.99, 0.9479, 0.8437], ["H", 0.3776, 0.3414, 0.8172], ["H", 0.6998, 0.7722, 0.8194], ["H", 0.2124, 0.5791, 0.9087]]}, "definitions": "The barrier for holes is the channel's valence edge less the insulator's, and that for electrons is the insulator's conduction edge less the channel's. By our own rule, the glass's valence edge passes over one filled level for every 20 anions, which in oxides usually puts it 0.2 to 0.7 eV under the highest, and with nitrogen can put it further. Its conduction edge passes over up to as many empty levels that are spread over fewer than ten atoms.", "notes_on_the_results": {"caveats": ["The barriers rest on the dipoles of the film's faces, which the potential and the assumed amount of hydrogen set, and the standard errors leave that out. The potential feels no long-range field, and nothing keeps a film unpolarised. So a stack's barriers are for the film's middle, between faces whose own can differ by up to 1 eV in the stacks that count. An insulator that is grown on a sheet may meet it quite differently, and its screening of the sheet's gap isn't included."]}, "run_times": ["r²SCAN and HSE06 on the channel in our DFT code, 2 runs (3 to 12 atoms): 8 to 30 s each on 16 vCPUs (AMD EPYC, Intel Xeon).", "melt and quench of the film with PET-MAD, 16 runs (127 atoms): 1,062 to 2,477 s each on 4 vCPUs (AMD EPYC, Intel Xeon).", "relaxation of the sheet on the film with PET-MAD and D3, 16 runs (163 atoms): 277 to 875 s each on 4 vCPUs (AMD EPYC, Intel Xeon).", "r²SCAN+rVV10 relaxation of the stack in our DFT code, 16 runs (163 atoms): 62 to 233 s each on 16 vCPUs (AMD EPYC, Intel Xeon).", "melt, quench and vibrations of the glass with PET-MAD, on its energy's gradient, 6 runs (100 atoms): 3,482 to 4,461 s each on 4 vCPUs (AMD EPYC).", "r²SCAN relaxation of the glass in our DFT code, 6 runs (100 atoms): 92 to 617 s each on 16 vCPUs (AMD EPYC, Intel Xeon).", "levels of the glass in our DFT code, once with HSE06 and twice with dielectric-dependent PBE0, 6 runs (100 atoms): 216 to 330 s each on 16 vCPUs (AMD EPYC, Intel Xeon)."]}